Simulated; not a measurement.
{"formula": "InP", "space_group": "F-43m", "property": "an insulator's optical gap, which is its quasiparticle gap less the exciton's binding", "method": {"name": "G₀W₀ with the Wannier–Mott model, starting from the crystal as relaxed in r²SCAN+rVV10", "program": "dft", "as_run": ["Optical gap by G₀W₀, with the Wannier–Mott model in place of the Bethe–Salpeter equation, in the DFT code, from r²SCAN's states on its structure from r²SCAN+rVV10. Spin–orbit coupling, phonons and the ions' screening are left out."], "by_quantity": ["optical gap: G₀W₀ and the Wannier–Mott model, for the lowest exciton, which may be dark or indirect; with the binding by the Wannier–Mott model"], "in_general": "The lowest singlet exciton's binding energy is taken off G₀W₀'s gap from r²SCAN, which copper can make 1 eV too low. Spin–orbit coupling, phonons and the ions' screening are left out. The result missed 45 measured optical gaps above 3 eV by 0.4 eV on average, against HSE06's 0.8. It was 0.3 eV too high in d⁰ and f⁰ oxides under 5 eV, probably partly because our basis is incomplete, and averaged 0.3 too low above 5 eV. The DFT code calculates the quasiparticle levels and solves the equation. Our own scripts extrapolate both in k-points and basis, subtract the binding from the gap, and use the Wannier–Mott formula for an exciton that is too wide.", "caveats": ["No parameter was fitted to measurement, but r²SCAN is G₀W₀'s usual start here because it came nearest to measured gaps in tests, which may have included this crystal."]}, "notes": ["Optical gap by G₀W₀, with the Wannier–Mott model in place of the Bethe–Salpeter equation, in the DFT code, from r²SCAN's states on its structure from r²SCAN+rVV10. Spin–orbit coupling, phonons and the ions' screening are left out."], "values": {"optical_gap_by_G₀W₀_and_the_Wannier–Mott_model_in_eV": "1.44 (with the binding by the Wannier–Mott model)", "energy_of_the_lowest_direct_exciton_by_G₀W₀_and_the_Wannier–Mott_model_in_eV": 1.44, "excess_of_the_least_direct_gap_over_the_band_gap_by_G₀W₀_before_the_exciton_in_eV": 0, "binding_energy_of_the_exciton_that_the_optical_gap_counts_in_eV": "0.01 (by the Wannier–Mott model)", "band_gap_by_G₀W₀_before_the_exciton_in_eV": 1.45, "is_found_to_have_a_dark_or_weak_lowest_exciton_with_no_bright_line_within_0.4_eV_(counted_as_no_if_its_brightness_isn't_calculated)": false}, "structure": {"cell": {"a": 5.886}, "sites": [["In", "4a", 0, 0, 0], ["P", "4c", 0.25, 0.25, 0.25]], "relaxed_in": "r²SCAN+rVV10", "starting_structure": "a measured one from the Crystallography Open Database"}, "notes_on_the_results": {"notes": ["Band gap by G₀W₀: 1.45 eV, direct, at Γ.", "The bands' curvature at r²SCAN's least direct gap suggests an exciton with a radius of 95 Å, too wide for the equation's k-meshes, so the equation wasn't tried. The Wannier–Mott model stands in, with r²SCAN's masses and an electronic permittivity of 9.62 by perturbation theory. It gives a binding energy of 0.01 eV. The exciton's brightness isn't calculated.", "Optical gap: 1.44 eV, with a numerical error of about 0.06 eV.", "Spin–orbit coupling narrows r²SCAN's gap by 0.03 eV, which isn't included."], "on_the_method": {"caveats": ["The bands' curvature at r²SCAN's least direct gap suggests an exciton with a radius of 95 Å, too wide for the equation's k-meshes, so the equation wasn't tried. The Wannier–Mott model stands in, with r²SCAN's masses and an electronic permittivity of 9.62 by perturbation theory. It gives a binding energy of 0.01 eV."], "uncertainty_of_the_calculation": {"optical gap": "0.06 eV"}}}, "run_times": {"this_calculation": ["G₀W₀@r²SCAN quasiparticle energies with their ground state, 6 runs (2 atoms): from 2 s (2×2×2 k-mesh, 125 bands, 100 eV screening cutoff) to 2.4 min (2×2×2 k-mesh, 1,714 bands, 600 eV screening cutoff) on 4 vCPUs (Intel Xeon), summing to 4.8 min.", "r²SCAN+rVV10 single point with band energies (2 atoms, 6×6×6 k-mesh, bands at 28 k-points): 3 s on 4 vCPUs (Intel Xeon).", "r²SCAN single point, 2 runs (2 atoms): 1 s (6×6×6 k-mesh) and 2 s (9×9×9 k-mesh) on 4 vCPUs (Intel Xeon).", "r²SCAN single point with band energies, 4 runs (2 atoms): from 1 s (6×6×6 k-mesh, bands at 1 k-point) to 3 s (6×6×6 k-mesh, bands at 8 k-points) on 4 vCPUs (Intel Xeon), summing to 8 s.", "r²SCAN DFPT permittivity and Born charges with their ground state (2 atoms, 1,024 k-points, 1,536-point non-uniform k-mesh for the field's response in a reduced basis): 61 s on 4 vCPUs (Intel Xeon).", "r²SCAN+SOC single point with band energies (2 atoms, 6×6×6 k-mesh, with a search for the band edges over many further k-points): 6 s on 4 vCPUs (Intel Xeon).", "Together these used 24 vCPU-minutes."]}}